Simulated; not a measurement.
{"fragment": "CHC", "formula": "C2H", "covered_by": "O*, 4 in the cell, or 3.9 a nm²", "face": "Ru(0001)", "about": "Part of a network of reactions for the thermal atomic layer deposition of Ru on itself. The slab was cut from the crystal at rev-vdW-DF2's lattice (a = 2.711, c = 4.276 Å), and is 6.4 Å thick, with its lowest 50% of atoms held. In rev-vdW-DF2's tests of this slab with Cl, CO and an adatom, a finer k-mesh than the energies' moved an energy of adsorption by up to 0.01 eV (0.5%), a wider cell (where the site was the same) by 0.01 eV (0.6%), and more held layers by 0.07 eV (3.3%), where the percentages are of those energies' mean size.", "method": "Plane-wave PAW DFT in our DFT code. rev-vdW-DF2 made the structures and vibrations, from starts that learned potentials proposed, and r²SCAN+rVV10, optB88-vdW and RPBE are single points on those structures. optB88-vdW is close kin to rev-vdW-DF2, so their agreement shows little. RPBE has no dispersion, so it binds large fragments too weakly, to the slab and to each other. A star marks what is adsorbed. Energies are electronic, with no zero-point energy unless they say so. PET-MAD ran with D3 dispersion. The slab is Ru64, with its lowest 32 atoms held, in a cell of 1.02 nm² by 22.5 Å, with a dipole correction. Its k-mesh is 2×2 shifted for structures and 3×3 shifted for energies, which are extrapolated from a Gaussian smearing of 0.2 eV. Each energy had a search for lower electronic states. rev-vdW-DF2's also tested for a magnet, and the other methods have spin only where it found one. In a bond or a structure the slab's atoms are marked (s) and the layer's (l), and z is from the slab's highest atom under the layer alone. Atoms count as bonded within 1.22 times the sum of their covalent radii plus 0.1 Å, and hollows of different stacking aren't told apart. Wavenumbers are with the slab held still, so by the reduced mass the stretch of a bond to one of its atoms is too low, by up to about half where that atom is much the lighter. The layer is held still too, so the stretch of a heavy atom's bond to one of its light atoms can be several times too low. The layer's copies are spectators, and whatever the equation names is added to them. Every structure has that same count, which stay whole on the slab but are arranged anew, and its energy is taken against the layer alone, as its own search arranged it, which needn't be the lowest way. What is added can squeeze the spectators into the rest of a small cell, which can cost more than on a wide face at this coverage. Only a metal atom that is added, bare or in a complex, may bond to spectators, and not if one of its ligands is their like. Any other bond to one counts as another species, and so as another step. Whether such a layer would form, or last at a process's temperature, isn't tested here.", "the_layer_alone_in_rev-vdW-DF2": {"copies_by_their_bonds": {"O to 3 Ru": 4}}, "known_errors": ["Against 9 binding energies of H, O and small molecules on Ru, Rh and Ir, derived from measurements, the mean absolute error was 0.33 eV (29% of the mean size) in rev-vdW-DF2, 0.49 (43%) in r²SCAN+rVV10, 0.33 (29%) in optB88-vdW and 0.29 (25%) in RPBE. In rev-vdW-DF2, all of them were too strong. RPBE's error is mostly that of NH₃ and two alkanes, which it binds too weakly or not at all. In rev-vdW-DF2, 7 differences between them of over 0.2 eV (0.61 on average) were 25% off, and 100% had the right sign. So rev-vdW-DF2 missed our pass mark (0.2 eV and 25%, with differences under 50% off and 85% right in sign). Trends between faces are barely tested. No measured case had a halogen, a precursor or a large ligand, or was on Mo or a compound.", "That check is of clean faces. Among spectators only two values were checked, water's binding among O on Ru and CO's barrier to burning among O on Rh (with 0.44 of a layer, against the measured 0.5), and the mean absolute error was 0.18 eV (20% of the mean size) in rev-vdW-DF2, 0.33 (37%) in r²SCAN+rVV10, 0.18 (21%) in optB88-vdW and 0.27 (30%) in RPBE. These are too few for a pass.", "A lower arrangement may exist. A fragment that is no step's reactant has seldom had such a start.", "Of 161 random states and tops on covered faces, a search twice as long from another seed found one lower by over 0.1 eV for 29 (18%), by 1.12 eV at most, and only a higher one for 25. It found one for 1 of the 2 that had none.", "In 14 random cases with no spin in the narrower cells, VASP's r²SCAN+rVV10 gave the saddles' heights over their two ends within 0.008 eV of this program's on average (1.0% of their mean size), and 0.04 eV at worst."], "search": "The learned potential PET-MAD relaxed 56 starts, and then 32 changes to the lowest. Some were set aside, as it bonded to a spectator (1 start). Another learned potential relaxed the lowest again. DFT relaxed 5 of the proposed structures.", "reaction": "2 CH4(g) → CHC* + 3.5 H2(g)", "its_energy_eV": {"covered": {"rev-vdW-DF2": 2.49, "r²SCAN+rVV10": 2.73, "optB88-vdW": 2.62, "RPBE": 3.25, "range": "0.76 eV, 27% of their mean size (0.24 eV without RPBE)", "signs": "agree"}, "clean": {"rev-vdW-DF2": 1.84, "r²SCAN+rVV10": 1.99, "optB88-vdW": 1.96, "RPBE": 2.58}}, "rise_from_the_clean_face_eV": {"rev-vdW-DF2": 0.65, "r²SCAN+rVV10": 0.74, "optB88-vdW": 0.66, "RPBE": 0.67, "range": "0.09 eV, 13% of their mean size (0.09 eV without RPBE)", "signs": "agree"}, "in_rev-vdW-DF2": {"bonded": "C to 3 Ru (×2)", "bonded_on_the_clean_face": "C to 3 Ru (×2)", "bonds_to_the_slab_Å": {"C1–Ru(s)": [1.96, 2.13, 2.13], "C2–Ru(s)": [2.2, 2.21, 2.4]}, "own_bonds_Å": {"C1–C2": 1.38, "C2–H3": 1.09}, "bader_charge_e": -0.73, "bader_charges_e": {"C1": -0.49, "C2": -0.36, "H3": 0.12}, "work_function_eV": {"the_layer_alone": 5.46, "with_it": 5.37}, "wavenumbers_cm-1": "238 270 353 447 493 711 878 1287 3064", "to_the_nearest_spectators_Å": ["C2–O(l) 4.31", "C2–O(l) 4.32", "C1–O(l) 4.72"], "structure_Å": "C1 0.00 0.00 1.27; C2 0.00 -1.34 1.58; H3 0.00 -1.83 2.55; Ru(s) -1.45 -0.88 -0.02; Ru(s) 1.45 -0.89 -0.02; Ru(s) 0.00 1.51 0.01; Ru(s) 0.00 -3.10 -0.05; O(l) -2.62 -4.74 1.16; O(l) 2.63 -4.73 1.16; O(l) 0.00 4.72 1.26"}, "run_times": ["a search for a fragment's layers with the learned potential PET-MAD (82 atoms): 707 s on 16 vCPUs (AMD EPYC).", "anneals by molecular dynamics, and relaxations with a learned potential, and not DFT (68 atoms): 100 s on one shared H100.", "relaxations with a learned potential, and not DFT, 2 runs (68 to 71 atoms): 1 s each on one shared H100.", "rev-vdW-DF2 relaxation of a slab in our DFT code, 9 runs (68 to 71 atoms): 27 to 95 s each on 16 vCPUs (AMD EPYC).", "rev-vdW-DF2 single point on a slab in our DFT code, with a search for lower electronic states, 4 runs (68 to 71 atoms): 15 to 373 s each on 16 vCPUs (AMD EPYC).", "a search for a fragment's poses with the learned potential PET-MAD (67 atoms): 72 s on 16 vCPUs (AMD EPYC).", "a search for a fragment's poses among spectators with the learned potential PET-MAD (71 atoms): 159 s on 16 vCPUs (AMD EPYC).", "r²SCAN+rVV10 single point on a slab in our DFT code, with a search for lower electronic states, 2 runs (68 to 71 atoms): 116 to 191 s each on 16 vCPUs (AMD EPYC).", "optB88-vdW single point on a slab in our DFT code, with a search for lower electronic states, 2 runs (68 to 71 atoms): 42 to 72 s each on 16 vCPUs (AMD EPYC).", "RPBE single point on a slab in our DFT code, with a search for lower electronic states, 2 runs (68 to 71 atoms): 25 to 56 s each on 16 vCPUs (AMD EPYC).", "rev-vdW-DF2 force constants of an adsorbate by finite differences in our DFT code (71 atoms): 357 s on 16 vCPUs (AMD EPYC)."]}